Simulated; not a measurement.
{"material": "amorphous SiO₂/largely crystalline HfO₂ with an oxide layer of 75% Sc and 25% Mg", "family": "dipole layers between amorphous silica and largely crystalline hafnia", "design": {"dopant": "Mg", "codopant": "Sc", "share": 75}, "added_cations_1e14_per_cm2": {"Mg": 1.81, "Sc": 5.44}, "method": "Learned potentials made this structure. NEP89 quenched the two films, and PET-MAD relaxed them, and then, with every mass set to 25 u, melted the middle of the stack at 5000 K, held it at 3200 K for 4.5 ps, cooled it to 1400 K in 9 ps and then to 100 K, and relaxed it. r²SCAN at 500 eV (PAW, Γ point, dipole correction) then relaxed it for up to 12 steps, towards 0.12 eV/Å. Atoms tagged 0 stayed where the potentials put them, and those tagged 2 moved as one body. The undoped stacks' and crystalline oxides' values were calculated beforehand in the DFT code, with the same PAW files. A threshold shift is the vacuum step of a blank, which is the same stack with a layer of HfO₂, less this stack's.", "check_against_measurements": "This method missed its check: for six elements, differences between mean shifts were 0.32 V off, where 0.25 was allowed and predicting no change gives 0.44. That supports a large change's direction, and not its size. The other quantities are unchecked. Measured with Sc alone, in other stacks: −0.05 V for a whole film of its oxide, with fixed charge taken out (Adachi et al., ECS Transactions 11(4), 157, 2007).", "limits": "There is no silicon channel, gate metal or fixed charge, and the layer was put at the interface by hand. The potentials have no explicit long-range electrostatics. PET-MAD's energies favour large dipoles more than r²SCAN's do, so it probably exaggerates differences between layers. The slab's free faces can set its gap. The melt's height is fixed by an assumed volume for each oxide, which the added thickness mostly repeats.", "note": "This is one small glass. Its step scatters from glass to glass by 0.6 to 1.2 V, depending on the layer, so only the mean of many is a prediction. A state's shares are as the DFT code divides it among the atoms, and another division would give other shares.", "zero_of_the_shifts": "The blank only adds HfO₂ to HfO₂, which should shift nothing, yet its vacuum step lies 0.26 ± 0.05 V from that of the stack with no layer, for an unknown cause. So the zero of these shifts is unsure by about that much, and those from the blank were mostly more negative than the measured ones. This layer's mean shift is negative from the blank and positive from the stack with no layer, so the calculation doesn't show which way it moves a threshold.", "threshold_shift_of_all_cells_V": {"mean": -0.183, "standard_error": 0.07, "cells": 128, "mean_from_the_stack_with_no_layer": 0.082}, "r2SCAN": {"vacuum_step_hafnia_less_silica_eV": -1.497, "slab_gap_eV": 4.419, "highest_filled_state_shares": {"Si": 0.04, "O": 0.94, "Hf": 0.0, "Sc": 0.01, "Mg": 0.02}, "lowest_empty_state_shares": {"Si": 0.01, "O": 0.3, "Hf": 0.19, "Sc": 0.49, "Mg": 0.0}, "threshold_shift_V": 0.646, "largest_force_left_eV_per_angstrom": 0.118, "dopants": {"Mg": {"effective_coordination_number": 3.39, "oxygen_bond_angstrom": 1.893, "share_of_its_oxygens_on_Si": 1.0, "share_of_its_oxygens_on_Hf": 0.29}, "Sc": {"effective_coordination_number": 4.83, "oxygen_bond_angstrom": 2.072, "share_of_its_oxygens_on_Si": 0.32, "share_of_its_oxygens_on_Hf": 0.68}}, "Si_O_Si_bridges": 41, "oxygens_on_one_Si": 14, "O_O_bonds": 0}, "structure_from_the_learned_potentials": {"cell_angstrom": [10.5, 10.5, 29.0], "elements": "Si O Si O O O O O O Si O O O O Si Si O Si O Si O O O O Si O Si Si O O Si O O Si Si Si O O O Si O Si O O O Si Si Si Si O O O O O O O O O O O Si Si O O Si O O Si O O O O O O O Hf Hf O O Hf O O O Hf O O Hf O Hf O O Hf O Hf O O Hf Hf O O Hf O O Hf O O O O Hf Hf Hf O O O O O Hf O Hf O O O O O O O O Hf Hf O O O Hf Hf Hf O O O O O O Hf Hf O O O O Sc O Sc Mg Sc O Sc O O O O O Mg Sc Sc O", "tags": "0001010000110101000111100111100111110110010100100001100100011101111000111121211111212121212121111122121121212222111221222221121112212212122212221111111111111111111", "positions_angstrom": [[9.522, 5.212, 6.663], [1.116, 10.161, 7.874], [8.882, 2.516, 6.656], [2.303, 10.057, 11.68], [2.77, 6.05, 5.83], [8.642, 0.966, 10.729], [8.828, 3.955, 5.879], [6.67, 3.954, 9.229], [2.35, 8.626, 5.948], [1.227, 9.735, 6.284], [1.709, 5.808, 15.881], [8.659, 6.148, 12.468], [7.623, 1.512, 6.389], [4.066, 8.322, 10.271], [9.323, 7.994, 6.603], [3.412, 4.503, 9.425], [2.025, 3.406, 5.568], [4.542, 7.228, 9.114], [2.175, 1.933, 7.619], [1.371, 0.902, 11.695], [2.118, 2.135, 12.452], [0.945, 1.362, 10.143], [2.835, 4.256, 13.916], [5.944, 7.46, 8.295], [6.15, 8.318, 6.915], [5.418, 0.205, 15.957], [2.946, 4.787, 15.456], [10.41, 7.966, 9.648], [3.019, 0.105, 9.323], [8.635, 5.38, 8.031], [1.447, 2.0, 6.162], [6.76, 9.695, 10.719], [6.161, 2.369, 11.309], [6.63, 9.387, 12.36], [9.688, 5.475, 11.414], [8.906, 0.821, 12.324], [1.71, 0.561, 5.441], [4.246, 3.122, 9.706], [5.5, 10.202, 13.223], [3.375, 7.465, 6.399], [9.518, 6.581, 5.82], [6.722, 2.76, 12.805], [7.717, 8.217, 6.495], [4.512, 5.736, 9.703], [3.365, 7.484, 8.024], [2.111, 4.739, 6.544], [2.757, 9.31, 10.275], [8.258, 4.146, 9.006], [6.875, 0.624, 7.555], [3.033, 4.495, 7.84], [9.944, 7.774, 8.109], [6.351, 7.863, 12.564], [8.305, 2.212, 12.979], [5.924, 9.937, 7.007], [8.842, 2.826, 8.254], [9.304, 8.985, 10.261], [4.935, 7.755, 5.944], [0.576, 4.932, 7.043], [10.242, 9.147, 5.914], [1.425, 8.464, 9.866], [8.164, 10.105, 9.99], [5.78, 2.671, 9.714], [5.98, 1.523, 8.548], [0.03, 4.608, 12.53], [4.665, 10.023, 14.618], [8.921, 4.393, 10.454], [10.364, 6.569, 10.463], [1.67, 0.915, 8.771], [10.326, 1.927, 6.284], [8.086, 10.448, 8.4], [2.208, 4.632, 10.418], [4.323, 5.566, 15.897], [5.938, 2.256, 14.133], [0.738, 1.878, 14.928], [1.423, 4.615, 23.555], [6.705, 1.872, 15.976], [8.428, 6.06, 22.025], [4.748, 3.525, 19.161], [6.716, 9.039, 17.9], [10.066, 7.593, 19.438], [10.23, 3.583, 17.538], [8.311, 3.583, 19.128], [6.671, 2.224, 21.549], [10.252, 2.35, 19.365], [1.417, 2.172, 23.492], [2.888, 3.371, 16.265], [3.172, 3.467, 23.131], [1.376, 1.087, 19.956], [6.673, 3.474, 23.135], [10.493, 0.633, 12.517], [4.926, 9.866, 23.551], [3.098, 2.136, 19.433], [10.17, 7.467, 21.534], [3.191, 7.604, 19.453], [8.457, 1.101, 19.808], [1.406, 8.533, 16.113], [8.397, 10.219, 18.166], [2.551, 2.177, 14.511], [6.676, 10.194, 21.738], [8.429, 9.872, 23.549], [4.961, 10.174, 18.202], [3.176, 4.938, 21.739], [5.04, 6.246, 19.772], [6.769, 7.599, 19.422], [10.173, 10.193, 21.728], [9.753, 8.742, 17.559], [3.171, 2.217, 21.543], [3.492, 8.758, 17.68], [4.926, 0.809, 22.029], [10.176, 8.721, 23.117], [1.424, 0.806, 22.016], [10.165, 2.221, 21.538], [1.353, 6.265, 19.882], [10.101, 6.179, 17.873], [8.464, 8.885, 19.737], [8.424, 2.179, 23.501], [4.926, 6.057, 22.028], [6.936, 4.353, 13.024], [3.178, 8.72, 23.121], [6.686, 7.472, 21.543], [3.18, 7.466, 21.539], [3.178, 10.19, 21.731], [4.92, 4.618, 23.559], [8.427, 6.375, 19.943], [4.929, 8.783, 19.703], [1.426, 7.424, 23.487], [4.915, 1.026, 19.892], [5.056, 5.135, 17.918], [8.401, 4.715, 17.28], [8.436, 7.428, 23.5], [6.675, 4.945, 21.746], [8.314, 0.705, 16.178], [8.424, 0.813, 22.023], [1.425, 6.052, 22.021], [6.621, 2.528, 19.417], [4.919, 2.175, 23.505], [1.414, 8.72, 19.291], [4.931, 7.425, 23.498], [8.425, 4.622, 23.556], [10.175, 4.939, 21.735], [3.175, 6.111, 18.05], [6.681, 8.722, 23.127], [10.172, 3.468, 23.127], [1.427, 9.866, 23.542], [8.998, 5.853, 15.516], [8.067, 10.057, 12.904], [6.583, 1.122, 18.004], [1.519, 9.871, 17.7], [6.828, 6.113, 17.842], [3.17, 7.519, 16.123], [6.754, 6.129, 12.339], [10.333, 7.3, 16.202], [1.586, 3.492, 19.29], [8.881, 4.629, 13.921], [3.319, 0.422, 14.544], [8.373, 3.34, 15.634], [4.307, 8.494, 14.93], [10.319, 0.89, 17.899], [3.147, 0.793, 17.936], [1.882, 4.103, 12.167], [9.873, 2.015, 16.213], [1.328, 5.072, 18.135], [6.443, 3.609, 17.235]]}, "structure_after_r2SCAN": {"cell_angstrom": [10.5, 10.5, 29.0], "elements": "Si O Si O O O O O O Si O O O O Si Si O Si O Si O O O O Si O Si Si O O Si O O Si Si Si O O O Si O Si O O O Si Si Si Si O O O O O O O O O O O Si Si O O Si O O Si O O O O O O O Hf Hf O O Hf O O O Hf O O Hf O Hf O O Hf O Hf O O Hf Hf O O Hf O O Hf O O O O Hf Hf Hf O O O O O Hf O Hf O O O O O O O O Hf Hf O O O Hf Hf Hf O O O O O O Hf Hf O O O O Sc O Sc Mg Sc O Sc O O O O O Mg Sc Sc O", "tags": "0001010000110101000111100111100111110110010100100001100100011101111000111121211111212121212121111122121121212222111221222221121112212212122212221111111111111111111", "positions_angstrom": [[9.522, 5.212, 6.663], [1.116, 10.161, 7.874], [8.882, 2.516, 6.656], [2.193, 9.969, 11.656], [2.77, 6.05, 5.83], [8.614, 0.979, 10.695], [8.828, 3.955, 5.879], [6.67, 3.954, 9.229], [2.35, 8.626, 5.948], [1.227, 9.735, 6.284], [1.804, 5.688, 15.532], [8.629, 6.056, 12.397], [7.623, 1.512, 6.389], [4.085, 8.33, 10.268], [9.323, 7.994, 6.603], [3.406, 4.517, 9.413], [2.025, 3.406, 5.568], [4.542, 7.228, 9.114], [2.175, 1.933, 7.619], [1.328, 0.853, 11.665], [2.185, 2.047, 12.346], [0.9, 1.334, 10.125], [3.029, 4.132, 13.687], [5.944, 7.46, 8.295], [6.15, 8.318, 6.915], [5.484, 0.005, 15.669], [3.099, 4.719, 15.194], [10.448, 7.956, 9.629], [3.012, 0.112, 9.35], [8.635, 5.38, 8.031], [1.447, 2.0, 6.162], [6.82, 9.607, 10.606], [6.1, 2.305, 11.251], [6.651, 9.338, 12.228], [9.706, 5.444, 11.369], [8.858, 0.816, 12.28], [1.71, 0.561, 5.441], [4.23, 3.135, 9.682], [5.468, 10.198, 12.948], [3.375, 7.465, 6.399], [9.518, 6.581, 5.82], [6.6, 2.724, 12.736], [7.717, 8.217, 6.495], [4.51, 5.738, 9.708], [3.365, 7.484, 8.024], [2.111, 4.739, 6.544], [2.753, 9.284, 10.259], [8.258, 4.146, 9.006], [6.875, 0.624, 7.555], [3.033, 4.495, 7.84], [9.944, 7.774, 8.109], [6.394, 7.831, 12.51], [8.192, 2.173, 12.948], [5.924, 9.937, 7.007], [8.842, 2.826, 8.254], [9.422, 9.045, 10.258], [4.935, 7.755, 5.944], [0.576, 4.932, 7.043], [10.242, 9.147, 5.914], [1.484, 8.385, 9.795], [8.225, 10.091, 9.956], [5.758, 2.674, 9.678], [5.98, 1.523, 8.548], [0.051, 4.56, 12.468], [4.675, 9.897, 14.344], [8.961, 4.34, 10.43], [10.359, 6.57, 10.452], [1.67, 0.915, 8.771], [10.326, 1.927, 6.284], [8.086, 10.448, 8.4], [2.19, 4.648, 10.387], [4.457, 5.532, 15.578], [5.758, 2.211, 14.021], [0.954, 1.941, 14.786], [1.501, 4.328, 23.19], [6.779, 1.682, 15.738], [8.506, 5.773, 21.66], [4.794, 3.281, 18.864], [6.792, 8.812, 17.553], [10.152, 7.345, 19.089], [10.31, 3.364, 17.265], [8.394, 3.314, 18.844], [6.749, 1.937, 21.184], [10.337, 2.091, 19.036], [1.494, 1.885, 23.127], [3.087, 3.369, 16.123], [3.249, 3.18, 22.766], [1.466, 0.796, 19.582], [6.751, 3.187, 22.77], [10.445, 0.691, 12.52], [5.004, 9.579, 23.186], [3.18, 1.9, 19.083], [10.248, 7.18, 21.169], [3.255, 7.364, 19.104], [8.546, 0.822, 19.456], [1.47, 8.396, 15.788], [8.476, 9.969, 17.819], [2.773, 2.093, 14.354], [6.754, 9.907, 21.373], [8.506, 9.585, 23.184], [5.043, 9.936, 17.863], [3.254, 4.651, 21.374], [5.109, 5.98, 19.429], [6.841, 7.355, 19.063], [10.25, 9.906, 21.363], [9.818, 8.497, 17.222], [3.248, 1.93, 21.179], [3.555, 8.558, 17.359], [5.004, 0.522, 21.664], [10.254, 8.434, 22.752], [1.501, 0.519, 21.652], [10.242, 1.934, 21.173], [1.433, 6.004, 19.54], [10.239, 5.951, 17.54], [8.533, 8.617, 19.39], [8.502, 1.892, 23.136], [5.004, 5.77, 21.663], [6.838, 4.3, 12.954], [3.255, 8.432, 22.757], [6.764, 7.185, 21.178], [3.257, 7.179, 21.174], [3.256, 9.903, 21.366], [4.998, 4.331, 23.194], [8.51, 6.084, 19.548], [5.012, 8.52, 19.355], [1.503, 7.137, 23.122], [4.988, 0.761, 19.538], [5.098, 4.899, 17.598], [8.486, 4.539, 17.072], [8.513, 7.141, 23.135], [6.753, 4.658, 21.381], [8.388, 0.518, 15.859], [8.502, 0.526, 21.658], [1.503, 5.765, 21.656], [6.672, 2.3, 19.089], [4.996, 1.888, 23.14], [1.48, 8.464, 18.941], [5.009, 7.138, 23.133], [8.503, 4.336, 23.191], [10.252, 4.652, 21.37], [3.231, 5.885, 17.724], [6.759, 8.435, 22.762], [10.249, 3.181, 22.762], [1.504, 9.579, 23.177], [9.033, 5.664, 15.312], [8.055, 10.024, 12.834], [6.664, 0.892, 17.681], [1.597, 9.693, 17.389], [6.868, 5.893, 17.506], [3.229, 7.408, 15.759], [6.72, 6.082, 12.315], [10.445, 7.088, 15.87], [1.657, 3.232, 18.99], [8.845, 4.462, 13.761], [3.306, 0.252, 14.359], [8.416, 3.161, 15.435], [4.362, 8.35, 14.555], [10.406, 0.657, 17.544], [3.238, 0.6, 17.555], [1.872, 4.0, 12.086], [9.954, 1.839, 15.917], [1.434, 4.806, 17.808], [6.499, 3.379, 17.006]]}, "run_times": ["melt and quench of 2 cells with the learned potential PET-MAD, 64 runs (163 atoms): 2,967 to 6,470 s each on 4 vCPUs (AMD EPYC, Intel Xeon).", "r²SCAN relaxation, 128 runs (163 atoms): 99 to 826 s each on 16 vCPUs (AMD EPYC, Intel Xeon).", "HSE06 single point, 4 runs (163 atoms): 669 to 952 s each on 16 vCPUs (Intel Xeon)."]}